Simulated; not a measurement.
{"formula": "CrPd2Au6", "space_group": "C2/m", "property": "altermagnetism and spin splitting", "method": {"name": "r²SCAN", "program": "dft", "known_error": "Its classing of a given order agreed with a second analysis for all 137 antiferromagnets in our tests, so it is as sure as the calculated order and structure."}, "notes": ["The values leave out spin–orbit coupling.", "The remaining notes are on the crystal's structure and ground state.", "A non-collinear magnetic order, of which none was calculated, may be lower.", "r²SCAN can give a metal moments that are too large, or that the real one lacks, and can choose the wrong order."], "structure": {"cell": {"a": 9.018, "b": 4.068, "c": 8.579, "beta": 108.02}, "sites": [["Cr", "2a", 0, 0, 0], ["Pd", "4i", 0.3368, 0, 0.7815], ["Au", "4i", 0.002, 0, 0.674], ["Au", "4i", 0.332, 0, 0.1071], ["Au", "4i", 0.3328, 0, 0.4448]], "relaxed_in": "r²SCAN", "starting_structure": "a calculated one from the Alexandria database"}, "values": {"is_altermagnet": false, "largest_spin_moment_within_a_sphere_μB": 3.69}, "ground_state": {"method": "r²SCAN", "program": "dft", "energy_above_hull_meV_per_atom": 0, "magnetic_order": "antiferromagnetic"}, "notes_on_the_results": {"notes": ["In the calculated order, spins are parallel out to 4.07 Å, and opposed in all of the Cr–Cr pairs at 4.95 Å. The real crystal's pattern can be another.", "It isn't an altermagnet, since a translation takes one spin's atoms to the other's, which makes the two spins' bands the same at every k-point. None of the orders that were searched is one."]}}